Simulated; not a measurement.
{"formula": "Sc6Rh5Al", "space_group": "Immm", "property": "electric field gradients and quadrupole couplings", "method": {"name": "r²SCAN", "program": "dft", "known_error": "In our tests on 74 crystals, 83 quadrupole couplings of various elements lay typically 10% from the measured ones, and within 25% four times in five, though small ones can be far off."}, "notes": ["The gradients are for atoms at rest. Vzz is the tensor's principal value of largest size. A coupling is the size of eQVzz/h, for the isotope's tabulated quadrupole moment Q (Stone, IAEA, INDC(NDS)-0833, 2021). A site's number counts its element's sites in the structure's order."], "caution": "Some of these results are doubtful; see the notes after them.", "values": {"sites": {"Sc1": {"Vzz_1e21_V_per_m2": 0.89, "asymmetry": 0.82, "isotope": "45Sc", "quadrupole_coupling_size_MHz": 4.71, "highest_NQR_line_MHz": 0.938}, "Sc2": {"Vzz_1e21_V_per_m2": 0.98, "asymmetry": 0.38, "isotope": "45Sc", "quadrupole_coupling_size_MHz": 5.2, "highest_NQR_line_MHz": 1.1}, "Rh1": {"Vzz_1e21_V_per_m2": 2.0, "asymmetry": 0.43}, "Rh2": {"Vzz_1e21_V_per_m2": 0.45, "asymmetry": 0.79}, "Rh3": {"Vzz_1e21_V_per_m2": 1.77, "asymmetry": 0.05}, "Al": {"Vzz_1e21_V_per_m2": -0.2, "asymmetry": 0.34, "Vzz_axis": "along b", "isotope": "27Al", "quadrupole_coupling_size_MHz": 0.71, "highest_NQR_line_MHz": 0.208}}}, "structure": {"cell": {"a": 4.563, "b": 6.507, "c": 13.741}, "sites": [["Sc", "4g", 0, 0.2397, 0], ["Sc", "8l", 0, 0.2547, 0.3299], ["Rh", "2b", 0, 0.5, 0.5], ["Rh", "4i", 0, 0, 0.1678], ["Rh", "4j", 0.5, 0, 0.3377], ["Al", "2c", 0.5, 0.5, 0]], "relaxed_in": "r²SCAN", "starting_structure": "a calculated one from the Alexandria database"}, "ground_state": {"method": "r²SCAN", "program": "dft", "energy_above_hull_meV_per_atom": 39, "magnetic_order": "none"}, "notes_on_the_results": {"notes": ["By Löwdin's projections, Al's p orbital along the axis of Vzz holds 0.92 electrons, and the two across it 0.90 each on average. These counts move charge from anions to cations, so they compare only between sites with like neighbours, and to about 0.03 electron. In our tests an imbalance of under 0.2 electron followed the gradient poorly.", "At Sc1, Sc2, Rh1, Rh2 and Rh3, a coarser mesh of k-points may change the gradient by up to a quarter, or by 0.04 × 10²¹ V/m² where it is small.", "Where the asymmetry is near 1, Vzz's sign and axis say little."]}, "run_times": {"this_property": ["r²SCAN single point with electric field gradients, 2 runs (12 atoms): 13 s (480 k-points) and 19 s (960 k-points) on 16 vCPUs (AMD EPYC).", "r²SCAN single point (12 atoms, 480 k-points): 15 s on 16 vCPUs (AMD EPYC).", "Together these used 13 vCPU-minutes."]}}